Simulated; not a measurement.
{"formula": "SbP2O7", "space_group": "P2_1/c", "property": "relaxed structure and formation energy", "method": {"name": "r²SCAN", "program": "dft", "known_error": "On oxides and halides in our tests, it missed measured formation enthalpies by 0.07 eV per atom and volumes by 1% on average. Its competing phases and elements may have used one too. Put on one zero, their energies agreed within 0.13 meV per atom in nine of ten, but about one magnetic run in fifty ended in another state."}, "notes": ["The values with spin–orbit coupling rest on a further run, with no atom moved. All the others leave it out.", "The hull is built from a list of measured and predicted phases of these elements, in the same method. Most of those were relaxed by a learned potential and then loosely by DFT, which in a few left the potential's cell as it was.", "A label such as Sb1 counts that element's sites, in the structure's order.", "The formation energy is relative to rhombohedral Sb, black P (measured enthalpies usually start from red P or else from white P, which lies higher) and O₂ molecules.", "The gap in r²SCAN is typically 20 to 30% too narrow, by our tests."], "caution": "Some of these results are doubtful; see the notes after them.", "values": {"formation_energy_eV_per_atom": -2.054, "energy_above_hull_meV_per_atom": 0, "cohesive_energy_eV_per_atom": 4.97, "band_gap_eV": 3.31, "gap_is_direct": false, "least_direct_gap_eV": 3.35, "density_g_per_cm3": 3.69, "volume_Å3_per_atom": 13.31, "magnetic_order": "none", "formation_energy_with_spin_orbit_eV_per_atom": -2.049, "band_gap_with_spin_orbit_eV": 3.31, "least_direct_gap_with_spin_orbit_eV": 3.35, "dimensions_of_bonding": 3, "is_polar": false, "nearest_neighbours_Å": {"P–O": 1.47, "Sb–O": 1.92}, "neighbours": {"Sb1": "6 O at 2.08 to 2.60 Å", "Sb2": "6 O at 1.92 to 1.97 Å [SbO₆ octahedron, angles 83 to 96°]", "P1, P2, P3 and P4": "4 O at 1.47 to 1.63 Å", "O1, O2, O5, O7, O9, O11, O13 and O14": "1 P at 1.51 to 1.56 Å and 1 Sb at 1.92 to 2.09 Å (P–O–Sb 136 to 159°)", "O3 and O6": "1 P at 1.48 to 1.51 Å and 1 Sb at 2.32 to 2.49 Å (P–O–Sb 120 to 150°)", "O4 and O12": "2 P at 1.57 to 1.63 Å (131 to 133° apart)", "O8": "1 P at 1.47 Å and 1 Sb at 2.60 Å (P–O–Sb 136°)", "O10": "1 P at 1.49 Å and 1 Sb at 2.18 Å (P–O–Sb 139°)"}, "lowest_mixture_of_other_formulas": [{"formula": "SbO(PO4)", "space_group": "C2/c", "share_of_atoms": 0.35, "formation_energy_eV_per_atom": -1.939, "structure_is_from": "the Materials Project"}, {"formula": "SbP5O14", "space_group": "Pnma", "share_of_atoms": 0.333, "formation_energy_eV_per_atom": -2.108, "structure_is_by_analogy": true}, {"formula": "Sb2P4O13", "space_group": "C2/c", "share_of_atoms": 0.317, "formation_energy_eV_per_atom": -2.09, "structure_is_by_analogy": true}], "energy_above_that_mixture_meV_per_atom": -11}, "measured": ["Measured at an unlisted temperature: a = 8.088 Å, b = 16.015 Å, c = 8.135 Å and β = 90.17° (Verbaere et al., Journal of Solid State Chemistry 75, 217, 1988; COD 1530949). The relaxed volume is 1.1% larger. In the measured cell, the relaxed fractional coordinates put the farthest atom 0.46 Å from its measured place.", "Measured: volume 13.17 Å³/atom (diffraction)."], "structure": {"cell": {"a": 8.114, "b": 15.854, "c": 8.277, "beta": 90.04}, "sites": [["Sb", "4e", 0.1302, 0.1288, 0.4875], ["Sb", "4e", 0.3481, 0.6322, 0.5379], ["P", "4e", 0.0428, 0.1702, 0.8859], ["P", "4e", 0.2471, 0.5898, 0.1524], ["P", "4e", 0.2826, 0.0732, 0.0675], ["P", "4e", 0.4649, 0.6704, 0.9145], ["O", "4e", 0.0168, 0.1609, 0.7063], ["O", "4e", 0.1224, 0.6726, 0.522], ["O", "4e", 0.1275, 0.6601, 0.1179], ["O", "4e", 0.1277, 0.0864, 0.9509], ["O", "4e", 0.1505, 0.2428, 0.939], ["O", "4e", 0.1795, 0.5032, 0.1421], ["O", "4e", 0.2662, 0.5215, 0.6111], ["O", "4e", 0.2801, 0.1289, 0.21], ["O", "4e", 0.3465, 0.6051, 0.3114], ["O", "4e", 0.3566, 0.1553, 0.6193], ["O", "4e", 0.3547, 0.6671, 0.7637], ["O", "4e", 0.4003, 0.5972, 0.0263], ["O", "4e", 0.4295, 0.085, 0.9494], ["O", "4e", 0.4366, 0.7454, 0.4996]], "relaxed_in": "r²SCAN", "before_relaxation": {"source": "a measured one from the Crystallography Open Database", "space_group": "P2_1/c", "cell": {"a": 8.088, "b": 16.015, "c": 8.135, "beta": 90.17}, "sites": [["Sb", "4e", 0.1271, 0.1327, 0.4807], ["Sb", "4e", 0.348, 0.6281, 0.5303], ["P", "4e", 0.0379, 0.1685, 0.8855], ["P", "4e", 0.2503, 0.5931, 0.1423], ["P", "4e", 0.2786, 0.0718, 0.0683], ["P", "4e", 0.4687, 0.6794, 0.9039], ["O", "4e", 0.01, 0.1582, 0.704], ["O", "4e", 0.124, 0.6719, 0.517], ["O", "4e", 0.125, 0.6601, 0.132], ["O", "4e", 0.127, 0.0864, 0.95], ["O", "4e", 0.146, 0.2404, 0.937], ["O", "4e", 0.192, 0.51, 0.089], ["O", "4e", 0.264, 0.523, 0.613], ["O", "4e", 0.271, 0.1278, 0.211], ["O", "4e", 0.337, 0.585, 0.311], ["O", "4e", 0.353, 0.1617, 0.62], ["O", "4e", 0.367, 0.667, 0.756], ["O", "4e", 0.41, 0.615, 0.034], ["O", "4e", 0.428, 0.0834, 0.952], ["O", "4e", 0.437, 0.737, 0.482]]}}, "notes_on_the_results": {"notes": ["DFT reaches this structure both by itself and after a learned potential has taken the relaxation's first steps. No distortion of lower symmetry was looked for, except any that an order of spins or orbitals brings, so the crystal may be unstable against one.", "The crystal's relaxation moved far from the starting structure.", "Through its 6 O, each Sb shares corners with 6 P. Through its 4 O, each P shares corners with 3 Sb and 1 P (P–O–P 131 to 133°).", "Another structure of this formula, one from the Materials Project in space group Pna2_1, lies 2 meV per atom below the crystal, which counts as a tie, and has nearly the same volume.", "No moments survive from a start with parallel spins.", "The band gap is indirect, from the zone-boundary point k = (0.5, 0.5, −0.5) to Γ. The least direct gap lies at Γ. Here k is in the reciprocal axes of the conventional cell."]}, "run_times": {"relaxation_and_ground_state": ["The learned potential PET-MAD, first guess at the structure, which DFT may not use (80 atoms): 38 s on 4 vCPUs (AMD EPYC).", "r²SCAN single point, 4 runs (80 atoms): from 15 s (8 k-points) to 42 s (48 k-points) on 16 vCPUs (AMD EPYC), summing to 2.0 min.", "r²SCAN relaxation, 2 runs (80 atoms, 8 k-points): 40 s (10 steps) and 42 s (8 steps) on 16 vCPUs (AMD EPYC).", "r²SCAN single point with band energies, 2 runs (80 atoms, 8 k-points): 44 s (bands at 25 k-points) and 58 s (bands at 35 k-points) on 16 vCPUs (AMD EPYC).", "r²SCAN+SOC single point with band energies (80 atoms, 8 k-points, bands at 13 k-points): 1.7 min on 16 vCPUs (AMD EPYC).", "Together these used 1.8 vCPU-hours."]}}